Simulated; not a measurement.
{"film": "amorphous In–Ga–Zn oxide (In:Ga:Zn = 5:1:6)", "defect": "one added H", "method": "Plane-wave PAW DFT in VASP 6.6.1, with the potentials In_d, Ga_d_GW, Zn, O and H, at 450 eV, in a periodic amorphous cell of about 72 metal atoms, made self-consistent at the one k-point (¼, ¼, ¼). Each run begins with a rough one in PBEsol, which in a charged cell gives a BRMIX warning, as it starts from neutral atoms. Every run is a single point at a structure that r²SCAN relaxed in our DFT code, in a cell that a learned potential had quenched. A defect's structure is a minimum from a search about one site. It needn't be the lowest there, nor its charge the stable one. The cell has one defect for about 100 O, and a uniform background cancels any charge. Its O are matched to the perfect film's by the least movement, which also names any vacant site, and a distance from the defect is from the nearest of that site and its H. The O K edge is the absorption of X-rays by one O's 1s electron, in the dipole approximation, as the mean of three polarisations. The cell is made self-consistent, without spin, with a whole 1s electron or half of one taken from that O and from the cell, in the meta-GGA r²SCAN or LAK. With that density held, the empty levels are found at four special k-points. A line's energy is its level, plus the cost in total energy of the whole hole in the same functional, plus one constant for each method, which puts crystalline ZnO's highest peak at 537.6 eV, the median of seven published spectra, which span 1.1 eV. Lines are Gaussians, 1 eV wide at half height, and there are no vibrations or excitations of a second electron. Everything is for 528 to 548 eV. The edge is where the cross-section first reaches 0.25 Mb, the mean energy is weighted by it, and a peak is a maximum that stands out by 3% of the highest. An initial-state shift is the depth of r²SCAN's 1s level with no hole, less the mean in the perfect cell. For that, the levels of the half of the atoms that lie furthest from the defect are aligned with the perfect cell's. The O is the hydroxyl's, or at a vacancy the one within 4 Å whose level the vacancy changes most, up or down. It's compared with the O at the same site of the perfect film. A film's spectrum would be the mean over all its O. The initial-state shifts aren't corrected for the charged defect's periodic images or background. In, Ga and Zn count as bonded to O within 2.65, 2.35 and 2.5 Å, and to H within 2.45, 2.2 and 2.25, and H to O within 1.3.", "film's_making": "The film is modelled by 7 cubic, periodic and stoichiometric cells of 162 atoms, with no surface and no hydrogen of their own. A learned potential cooled each from a melt, at 10 K/ps from 1,900 to 700 K, at no pressure. 1 more of this film's cells was dropped for beginning to crystallise. r²SCAN relaxed the cells to zero pressure, though a cube keeps a shear stress of about 1 GPa, and aged them: it put a vacancy (neutral, and +2) or a proton at each O, or a hydride beside each metal atom, relaxed, undid that and relaxed again, and kept any form that was over 0.04 eV lower with no O–O or metal–metal bond. A wider search can still find lower ones. A sputtered or ALD film isn't made so, and its structure may differ.", "known_errors": "At three sites in r²SCAN with a whole hole, a 3×3×3 mesh in place of the four k-points changed the cross-section by 1% on average, and moved the edge and peaks by at most 0.1 eV, though a faint peak can come or go. No larger cell was tried, and no second code has repeated a spectrum.", "lab_check": "Six measured peaks of crystalline β-Ga₂O₃, In₂O₃ and Mg(OH)₂ were compared with our nearest ones. On the scale that we had fixed beforehand, from the highest peaks of ZnO and MgO, r²SCAN's with a whole hole were 1.0 eV off on average, or 30% of the peaks' spacing, which misses our bar of 15%. That matched different peaks of MgO, so after seeing the spectra we set the scale here on ZnO alone. On it the miss is 0.5 eV (15%) with a whole hole in either functional, which is no fresh test. Half a hole does as well on the oxides, but gives no separate first peak in the hydroxide. The heights weren't checked, and we found no measured spectrum of a film like these or of a defect.", "series": "O K edges: added H atoms in amorphous In–Ga–Zn oxide (In:Ga:Zn = 5:1:6)", "cell": {"name": "cell 1, site 138", "atoms_with_no_defect": "In30 Ga6 Zn36 O90", "side_Å": 12.66, "film's_density_g/cm³": 6.14}, "charge": "+1", "hydrogen_is": "a hydroxyl", "atoms_within_4_Å_of_the_defect_or_described_below,_by_their_numbers_in_this_cell,_xyz_in_Å": "H 162: 0.00 0.00 0.00; O 142: 0.55 -0.70 0.38; Zn 47: 0.91 -0.22 2.38; In 1: 2.35 -0.86 -1.08; In 26: -1.15 -2.20 1.14; O 123: 1.98 1.10 -1.64; In 14: 0.89 2.64 -0.72; O 106: -0.44 2.72 0.87; Zn 38: -2.10 1.78 0.89; O 90: -1.88 -2.21 -0.78; O 138: -0.82 2.12 -2.01; O 84: -3.08 0.50 -0.18; O 88: -0.75 -1.13 2.91; In 2: -0.96 -1.73 -2.56; O 152: 1.05 -1.94 -2.45; Zn 37: -2.55 1.22 -1.93; O 86: 1.48 1.51 2.77; O 108: -1.97 1.50 2.83; O 158: 2.63 -2.79 -0.10; O 156: 2.62 -1.14 2.61; O 93: -2.43 -0.41 -3.08", "O": "atom 142", "is": "a hydroxyl's O", "neighbours_(and_how_many_O_each_metal_has)": "Zn at 2.09 Å (4 O), In at 2.32 Å (6 O), In at 2.39 Å (5 O); H at 0.968 Å", "from_the_defect_Å": 0.97, "in_the_perfect_film": "Zn at 1.94 Å (4 O), In at 2.16 Å (6 O), In at 2.20 Å (5 O)", "moved_from_there_Å": 0.07, "initial-state_shift_in_r²SCAN_eV": 1.21, "of_which_the_change_from_the_perfect_film_eV": 1.54, "absorption_in_the_perfect_film": {"cross-section_in_Mb_at_every_0.5_eV_from_528_eV": {"r²SCAN, whole hole": "0.00 0.00 0.00 0.01 0.03 0.11 0.27 0.51 0.74 0.93 0.98 0.89 0.76 0.56 0.46 0.53 0.60 0.58 0.53 0.50 0.57 0.63 0.63 0.60 0.61 0.59 0.48 0.40 0.41 0.46 0.43 0.35 0.32 0.33 0.35 0.37 0.36 0.34 0.35 0.39 0.41", "r²SCAN, half a hole": "0.00 0.00 0.01 0.03 0.09 0.19 0.34 0.53 0.76 1.02 1.12 1.05 0.85 0.64 0.59 0.64 0.69 0.67 0.60 0.63 0.71 0.75 0.74 0.75 0.79 0.72 0.59 0.52 0.54 0.55 0.46 0.40 0.39 0.40 0.41 0.41 0.38 0.39 0.42 0.44 0.47", "LAK, whole hole": "0.00 0.00 0.00 0.01 0.03 0.12 0.30 0.54 0.77 0.95 0.96 0.86 0.75 0.54 0.43 0.51 0.59 0.56 0.50 0.47 0.54 0.60 0.59 0.57 0.59 0.59 0.49 0.41 0.41 0.45 0.43 0.35 0.32 0.32 0.35 0.36 0.36 0.34 0.35 0.39 0.41"}, "peaks_in_eV_(and_Mb)": {"r²SCAN, whole hole": "532.8 (0.98), 536.1 (0.60), 538.7 (0.64), 542.6 (0.46)", "r²SCAN, half a hole": "532.9 (1.12), 536.1 (0.69), 540.0 (0.79), 542.2 (0.56)", "LAK, whole hole": "532.7 (0.98), 536.0 (0.59), 538.6 (0.60), 542.6 (0.45), 545.7 (0.37)"}, "edge_eV": {"r²SCAN, whole hole": 530.95, "r²SCAN, half a hole": 530.72, "LAK, whole hole": 530.89}, "mean_energy_eV": {"r²SCAN, whole hole": 538.22, "r²SCAN, half a hole": 538.23, "LAK, whole hole": 538.19}}, "absorption_with_the_defect": {"cross-section_in_Mb_at_every_0.5_eV_from_528_eV": {"r²SCAN, whole hole": "0.00 0.00 0.00 0.00 0.00 0.00 0.00 0.01 0.06 0.18 0.37 0.69 1.10 1.34 1.19 0.96 0.84 0.77 0.63 0.57 0.71 0.78 0.66 0.54 0.56 0.70 0.73 0.68 0.66 0.63 0.58 0.53 0.46 0.40 0.38 0.35 0.31 0.29 0.30 0.33 0.36", "r²SCAN, half a hole": "0.00 0.00 0.00 0.00 0.00 0.00 0.00 0.01 0.03 0.09 0.22 0.42 0.69 0.96 1.12 1.12 1.02 0.87 0.69 0.69 0.82 0.87 0.79 0.70 0.77 0.85 0.86 0.83 0.82 0.79 0.76 0.71 0.60 0.53 0.48 0.41 0.37 0.36 0.38 0.40 0.40", "LAK, whole hole": "0.00 0.00 0.00 0.00 0.00 0.00 0.00 0.01 0.08 0.25 0.43 0.71 1.09 1.32 1.17 0.94 0.81 0.78 0.66 0.53 0.63 0.76 0.66 0.53 0.50 0.62 0.70 0.66 0.63 0.63 0.58 0.53 0.47 0.41 0.38 0.36 0.33 0.29 0.28 0.31 0.34"}, "peaks_in_eV_(and_Mb)": {"r²SCAN, whole hole": "534.5 (1.34), 538.4 (0.79), 540.8 (0.74)", "r²SCAN, half a hole": "535.2 (1.14), 538.4 (0.87), 540.8 (0.87)", "LAK, whole hole": "534.5 (1.32), 538.5 (0.76), 541.0 (0.70)"}, "edge_eV": {"r²SCAN, whole hole": 532.71, "r²SCAN, half a hole": 533.09, "LAK, whole hole": 532.49}, "mean_energy_eV": {"r²SCAN, whole hole": 538.97, "r²SCAN, half a hole": 539.62, "LAK, whole hole": 538.9}}, "change_from_the_perfect_film_eV": {"edge": {"r²SCAN, whole hole": 1.76, "r²SCAN, half a hole": 2.38, "LAK, whole hole": 1.6}, "mean energy": {"r²SCAN, whole hole": 0.75, "r²SCAN, half a hole": 1.39, "LAK, whole hole": 0.71}}, "run_times": ["r²SCAN ground state, with core levels and field gradients, in VASP, 2 runs (162 to 163 atoms): 489 to 756 s each on 16 vCPUs (AMD EPYC, Intel Xeon).", "r²SCAN single point with a core hole, and its absorption at that density, in VASP, 2 runs (162 to 163 atoms): 2,004 to 2,094 s each on 16 vCPUs (AMD EPYC, Intel Xeon).", "r²SCAN single point with half a core hole, and its absorption at that density, in VASP, 2 runs (162 to 163 atoms): 1,698 to 2,985 s each on 16 vCPUs (AMD EPYC).", "LAK single point with a core hole, and its absorption at that density, in VASP, 2 runs (162 to 163 atoms): 1,959 to 2,874 s each on 16 vCPUs (AMD EPYC).", "LAK ground state, with core levels and field gradients, in VASP, 2 runs (162 to 163 atoms): 500 to 682 s each on 16 vCPUs (AMD EPYC, Intel Xeon)."]}